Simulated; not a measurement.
{"formula": "Co3RhTe8", "space_group": "C2/m", "property": "one free layer's structure and bands, and the energy to peel it off the crystal", "method": {"name": "r²SCAN+rVV10", "program": "dft", "known_error": "In our tests its exfoliation energies lay within the wide scatter of measurements for three crystals and 35% under the one measurement for a fourth, and of gapless layers only graphene has been compared, whose work function it put 0.3 eV too low."}, "notes": ["Energies are for each Å² that the layer has in the crystal.", "The layer's values leave out spin–orbit coupling.", "The shortest contact between the crystal's layers is Te–Te.", "The layer was relaxed with about 14 Å of vacuum between its images, keeping its symmetry, and wasn't tested for distortions or unstable vibrations. Its cell is converged to about 0.3% by its stress, with any steps made between relaxations in fixed cells.", "The space group and the ground state are the bulk crystal's, as are the sizes of the errors in the later notes, though their warnings about the method hold for the layer too."], "values": {"exfoliation_energy_meV_per_Å2": 39.8, "exfoliation_energy_meV_per_atom": 165, "layer_band_gap_eV": 0.0, "layer_work_function_eV": 5.19, "layer_magnetic_order": "none", "layer_thickness_between_outermost_nuclei_Å": 3.01, "layer_strain_when_freed_percent": {"least": -4.8, "greatest": -4.7}, "layer_spacing_in_the_crystal_Å": 5.52, "shortest_contact_between_layers_Å": 3.51}, "structure": {"free_layer": {"layer_group_in_its_standard_setting": "p-3m1", "cell": {"a": 7.222, "b": 7.222, "gamma": 120.0}, "columns": ["element", "x", "y", "height_Å"], "atoms": [["Co", 0.0, 0.5, 0.0], ["Co", 0.5, 0.0, 0.0], ["Co", 0.5, 0.5, 0.0], ["Rh", 0.0, 0.0, 0.0], ["Te", 0.3453, 0.1726, -1.505], ["Te", 0.8274, 0.1726, -1.505], ["Te", 0.8274, 0.6547, -1.505], ["Te", 0.3333, 0.6667, -1.461], ["Te", 0.6667, 0.3333, 1.461], ["Te", 0.1726, 0.3453, 1.505], ["Te", 0.1726, 0.8274, 1.505], ["Te", 0.6547, 0.8274, 1.505]], "relaxed_in": "r²SCAN+rVV10"}, "bulk_crystal": {"cell": {"a": 11.036, "b": 7.579, "c": 8.584, "beta": 130.04}, "sites": [["Co", "2a", 0, 0, 0], ["Co", "4f", 0.25, 0.25, 0.5], ["Rh", "2b", 0, 0.5, 0], ["Te", "4i", 0.0482, 0, 0.3327], ["Te", "4i", 0.4495, 0, 0.6566], ["Te", "8j", 0.2083, 0.2422, 0.1724]], "relaxed_in": "r²SCAN+rVV10", "starting_structure": "a calculated one from the Alexandria database"}}, "ground_state": {"method": "r²SCAN+rVV10", "program": "dft", "energy_above_hull_meV_per_atom": 29, "magnetic_order": "none"}, "notes_on_the_results": {"notes": ["The layer's bands touch or nearly do, so in this method any gap is under 0.05 eV."]}, "run_times": {"this_property": ["r²SCAN+rVV10 single point, 14 runs (12 atoms): from 12 s (64 k-points, cell with vacuum) to 62 s (768 k-points) on 16 vCPUs, summing to 10 min.", "r²SCAN+rVV10 single point (12 atoms, 64 k-points, cell with vacuum): 22 s on 4 vCPUs (AMD EPYC).", "r²SCAN+rVV10 relaxation in a fixed cell, 5 runs (12 atoms, 64 k-points, cell with vacuum): from 11 s to 16 s (both of those: 5 steps) on 16 vCPUs, summing to 65 s.", "r²SCAN+rVV10 single point with band energies (12 atoms, 64 k-points, bands at 54 k-points, cell with vacuum): 20 s on 16 vCPUs (AMD EPYC).", "Together these used 3.1 vCPU-hours."]}}